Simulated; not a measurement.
{"series": "Al0.75Sc0.25N with 3 X on cation sites and 1 cation vacancy, in a cell of 48 formula units, as a film at 0% strain", "what_changes": "the element X", "about": "These values are gathered from the members' own records, and the series may have further members that aren't given here. A pair of members is compared in the methods that have both. The methods disagree on it if two put it in opposite orders, each by more than any stated margin, and it's otherwise too close to tell if one is within that margin. Signs are counted likewise. A percentage is null where the mean size is within the margin. Agreement between methods doesn't show that they're right.", "quantities": [{"quantity": "the wurtzite phase's gap, in eV", "methods_and_checks": ["DFT, from structures that the learned potential PET-MAD proposed. Each semilocal functional has its own relaxations, and any other method is a single point on those of r²SCAN+rVV10. A film is a bulk cell, strained from its own composition's stress-free wurtzite phase. The gap counts a defect's level. The nearest checks against measurements follow. The HSE06 gap, against AlScN, AlBN, AlYN and ZnMgO films: 12% off on 13 values (mark 10%); the changes are 39% off; 7 of 8 go the right way. This missed our marks."], "members": [{"member": "Hf", "r²SCAN+rVV10": 2.86, "r²SCAN": 2.88, "PBEsol": 2.48, "LDA": 2.46, "HSE06": 3.69}, {"member": "Zr", "r²SCAN+rVV10": 2.77, "r²SCAN": 2.79, "PBEsol": 2.4, "LDA": 2.37, "HSE06": 3.59}, {"member": "Si", "r²SCAN+rVV10": 3.13, "r²SCAN": 3.15, "PBEsol": 2.72, "LDA": 2.69, "HSE06": 4.0}], "agreement": {"margin": 0.03, "all methods": {"on_each_member's_sign": {"agree": 3, "disagree": 0}, "on_each_pair's_order": {"agree": 3, "disagree": 0}}, "r²SCAN against r²SCAN+rVV10": {"on_each_member's_sign": {"agree": 3, "disagree": 0}, "on_each_pair's_order": {"agree": 3, "disagree": 0}, "mean_difference": 0.02, "mean_absolute_difference_as_percent_of_the_mean_size": 0.7, "mean_absolute_difference_in_changes_between_members_as_percent_of_their_mean_size": 0.0}, "PBEsol against r²SCAN+rVV10": {"on_each_member's_sign": {"agree": 3, "disagree": 0}, "on_each_pair's_order": {"agree": 3, "disagree": 0}, "mean_difference": -0.387, "mean_absolute_difference_as_percent_of_the_mean_size": 13.2, "mean_absolute_difference_in_changes_between_members_as_percent_of_their_mean_size": 11.1}, "LDA against r²SCAN+rVV10": {"on_each_member's_sign": {"agree": 3, "disagree": 0}, "on_each_pair's_order": {"agree": 3, "disagree": 0}, "mean_difference": -0.413, "mean_absolute_difference_as_percent_of_the_mean_size": 14.2, "mean_absolute_difference_in_changes_between_members_as_percent_of_their_mean_size": 11.1}, "HSE06 against r²SCAN+rVV10": {"on_each_member's_sign": {"agree": 3, "disagree": 0}, "on_each_pair's_order": {"agree": 3, "disagree": 0}, "mean_difference": 0.84, "mean_absolute_difference_as_percent_of_the_mean_size": 28.8, "mean_absolute_difference_in_changes_between_members_as_percent_of_their_mean_size": 13.9}}}, {"quantity": "the barrier to uniform reversal by the layered hexagonal structure, in meV per formula unit", "methods_and_checks": ["DFT, from structures that the learned potential PET-MAD proposed. Each semilocal functional has its own relaxations, and any other method is a single point on those of r²SCAN+rVV10. A film is a bulk cell, strained from its own composition's stress-free wurtzite phase. A barrier is its top over the starting state, so it leaves out the larger climb from any lower structure on the way. Barriers have no measured values. The nearest checks against measurements follow, for r²SCAN+rVV10. The steepest slope of a uniform reversal's energy against its polarisation, in stress-free cells, against alloy films' coercive fields: 4.0 times as large on 9 values (mark 50%). This missed our marks. In clamped AlScN it's 6 times. Films switch by nuclei and moving walls. That slope's relative changes, against those of coercive fields: the changes are 39% off; 12 of 14 go the right way. This met our marks."], "members": [{"member": "Hf", "r²SCAN+rVV10": 198.6, "r²SCAN": 207.7, "PBEsol": 157.3, "LDA": 153.3, "HSE06": 198.4}, {"member": "Zr", "r²SCAN+rVV10": 202.5, "r²SCAN": 211.2, "PBEsol": 160.1, "LDA": 156.8, "HSE06": 198.9}, {"member": "Si", "r²SCAN+rVV10": 285.3, "r²SCAN": 294.0, "PBEsol": 244.7, "LDA": 242.3, "HSE06": 284.9}], "agreement": {"margin": 2.0, "all methods": {"on_each_member's_sign": {"agree": 3, "disagree": 0}, "on_each_pair's_order": {"agree": 2, "disagree": 0, "too_close_to_tell": 1}}, "r²SCAN against r²SCAN+rVV10": {"on_each_member's_sign": {"agree": 3, "disagree": 0}, "on_each_pair's_order": {"agree": 3, "disagree": 0}, "mean_difference": 8.83, "mean_absolute_difference_as_percent_of_the_mean_size": 3.9, "mean_absolute_difference_in_changes_between_members_as_percent_of_their_mean_size": 0.5}, "PBEsol against r²SCAN+rVV10": {"on_each_member's_sign": {"agree": 3, "disagree": 0}, "on_each_pair's_order": {"agree": 3, "disagree": 0}, "mean_difference": -41.4, "mean_absolute_difference_as_percent_of_the_mean_size": 18.1, "mean_absolute_difference_in_changes_between_members_as_percent_of_their_mean_size": 2.1}, "LDA against r²SCAN+rVV10": {"on_each_member's_sign": {"agree": 3, "disagree": 0}, "on_each_pair's_order": {"agree": 3, "disagree": 0}, "mean_difference": -44.7, "mean_absolute_difference_as_percent_of_the_mean_size": 19.5, "mean_absolute_difference_in_changes_between_members_as_percent_of_their_mean_size": 3.1}, "HSE06 against r²SCAN+rVV10": {"on_each_member's_sign": {"agree": 3, "disagree": 0}, "on_each_pair's_order": {"agree": 2, "disagree": 0, "too_close_to_tell": 1}, "mean_difference": -1.4, "mean_absolute_difference_as_percent_of_the_mean_size": 0.6, "mean_absolute_difference_in_changes_between_members_as_percent_of_their_mean_size": 3.9}}}, {"quantity": "the barrier on the lowest free path found, in meV per formula unit", "methods_and_checks": ["DFT, from structures that the learned potential PET-MAD proposed. Each semilocal functional has its own relaxations, and any other method is a single point on those of r²SCAN+rVV10. A film is a bulk cell, strained from its own composition's stress-free wurtzite phase. A barrier is its top over the starting state, so it leaves out the larger climb from any lower structure on the way. On a free path the rows of atoms needn't reverse in step, so its barrier depends on the cell's size. The main method is r²SCAN+rVV10. The other methods have only the saddle that is highest in the main one. Barriers have no measured values. The nearest checks against measurements follow, for r²SCAN+rVV10. The steepest slope of a uniform reversal's energy against its polarisation, in stress-free cells, against alloy films' coercive fields: 4.0 times as large on 9 values (mark 50%). This missed our marks. In clamped AlScN it's 6 times. Films switch by nuclei and moving walls. That slope's relative changes, against those of coercive fields: the changes are 39% off; 12 of 14 go the right way. This met our marks."], "members": [{"member": "Hf", "r²SCAN+rVV10": 57.3, "r²SCAN": 56.4, "PBEsol": 52.5, "LDA": 53.4, "HSE06": 54.8}, {"member": "Zr", "r²SCAN+rVV10": 57.1, "r²SCAN": 56.1, "PBEsol": 52.3, "LDA": 53.4, "HSE06": 54.2}, {"member": "Si", "r²SCAN+rVV10": 71.2, "r²SCAN": 69.5, "PBEsol": 67.3, "LDA": 69.3, "HSE06": 68.7}], "agreement": {"margin": 2.0, "all methods": {"on_each_member's_sign": {"agree": 3, "disagree": 0}, "on_each_pair's_order": {"agree": 2, "disagree": 0, "too_close_to_tell": 1}}, "r²SCAN against r²SCAN+rVV10": {"on_each_member's_sign": {"agree": 3, "disagree": 0}, "on_each_pair's_order": {"agree": 2, "disagree": 0, "too_close_to_tell": 1}, "mean_difference": -1.2, "mean_absolute_difference_as_percent_of_the_mean_size": 1.9, "mean_absolute_difference_in_changes_between_members_as_percent_of_their_mean_size": 5.7}, "PBEsol against r²SCAN+rVV10": {"on_each_member's_sign": {"agree": 3, "disagree": 0}, "on_each_pair's_order": {"agree": 2, "disagree": 0, "too_close_to_tell": 1}, "mean_difference": -4.5, "mean_absolute_difference_as_percent_of_the_mean_size": 7.3, "mean_absolute_difference_in_changes_between_members_as_percent_of_their_mean_size": 6.4}, "LDA against r²SCAN+rVV10": {"on_each_member's_sign": {"agree": 3, "disagree": 0}, "on_each_pair's_order": {"agree": 2, "disagree": 0, "too_close_to_tell": 1}, "mean_difference": -3.17, "mean_absolute_difference_as_percent_of_the_mean_size": 5.1, "mean_absolute_difference_in_changes_between_members_as_percent_of_their_mean_size": 14.2}, "HSE06 against r²SCAN+rVV10": {"on_each_member's_sign": {"agree": 3, "disagree": 0}, "on_each_pair's_order": {"agree": 2, "disagree": 0, "too_close_to_tell": 1}, "mean_difference": -2.63, "mean_absolute_difference_as_percent_of_the_mean_size": 4.3, "mean_absolute_difference_in_changes_between_members_as_percent_of_their_mean_size": 2.8}}}, {"quantity": "the polarisation that reverses by the layered hexagonal structure, in μC/cm²", "methods_and_checks": ["DFT, from structures that the learned potential PET-MAD proposed. Each semilocal functional has its own relaxations, and any other method is a single point on those of r²SCAN+rVV10. A film is a bulk cell, strained from its own composition's stress-free wurtzite phase. The nearest checks against measurements follow, for r²SCAN+rVV10. The polarisation, against the remanent one of AlScN, AlBN, AlYN, AlGdN, GaScN and ZnMgO films: 7% off on 15 values (mark 10%); the changes are 37% off; 6 of 6 go the right way. This met our marks."], "members": [{"member": "Hf", "r²SCAN+rVV10": 101.8, "r²SCAN": 102.6, "PBEsol": 99.3, "LDA": 99.5}, {"member": "Zr", "r²SCAN+rVV10": 101.6, "r²SCAN": 102.4, "PBEsol": 99.1, "LDA": 99.4}, {"member": "Si", "r²SCAN+rVV10": 116.6, "r²SCAN": 116.9, "PBEsol": 115.4, "LDA": 116.5}], "agreement": {"margin": 0.3, "all methods": {"on_each_member's_sign": {"agree": 3, "disagree": 0}, "on_each_pair's_order": {"agree": 2, "disagree": 0, "too_close_to_tell": 1}}, "r²SCAN against r²SCAN+rVV10": {"on_each_member's_sign": {"agree": 3, "disagree": 0}, "on_each_pair's_order": {"agree": 2, "disagree": 0, "too_close_to_tell": 1}, "mean_difference": 0.633, "mean_absolute_difference_as_percent_of_the_mean_size": 0.6, "mean_absolute_difference_in_changes_between_members_as_percent_of_their_mean_size": 3.3}, "PBEsol against r²SCAN+rVV10": {"on_each_member's_sign": {"agree": 3, "disagree": 0}, "on_each_pair's_order": {"agree": 2, "disagree": 0, "too_close_to_tell": 1}, "mean_difference": -2.07, "mean_absolute_difference_as_percent_of_the_mean_size": 1.9, "mean_absolute_difference_in_changes_between_members_as_percent_of_their_mean_size": 8.7}, "LDA against r²SCAN+rVV10": {"on_each_member's_sign": {"agree": 3, "disagree": 0}, "on_each_pair's_order": {"agree": 2, "disagree": 0, "too_close_to_tell": 1}, "mean_difference": -1.53, "mean_absolute_difference_as_percent_of_the_mean_size": 1.4, "mean_absolute_difference_in_changes_between_members_as_percent_of_their_mean_size": 14.7}}}]}